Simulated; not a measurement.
{"formula": "CsAgTiCl6", "space_group": "P312", "property": "Bader charges", "method": {"name": "r²SCAN+rVV10, with Bader's analysis of the density", "program": "our DFT code", "known_error": "In our tests on over 100 crystals, our DFT code's and VASP's mean charges of an element differed by 0.01 e in the median, and by about 0.3 e at most, in perchlorates, where our DFT code's match a calculation with all the electrons."}, "notes": ["A Bader charge is not an oxidation state: in a salt it's usually smaller, and in an alloy it also counts how the atoms share the space.", "Our own script averages the atoms' charges, and gives any maximum of the density on a bond between two like atoms of a non-metal or metalloid to those atoms.", "The remaining notes are on the crystal's structure and ground state.", "r²SCAN+rVV10 puts Cu's and Ag's filled d levels too high, so such a compound's gap is typically 1 to 2 eV too narrow, and can close."], "values": {"mean_charges_e": {"Cs": 0.9, "Ag": 0.66, "Ti": 2.12, "Cl": -0.61}, "mean_basin_volumes_Å3": {"Cs": 39.0, "Ag": 19.6, "Ti": 8.3, "Cl": 31.6}}, "structure": {"cell": {"a": 6.726, "c": 7.382}, "sites": [["Cs", "1a", 0, 0, 0], ["Ag", "1d", "1/3", "2/3", 0.5], ["Ti", "1f", "2/3", "1/3", 0.5], ["Cl", "6l", 0.3919, 0.0405, 0.686]], "relaxed_in": "r²SCAN+rVV10", "starting_structure": "a calculated one from the Alexandria database"}, "ground_state": {"method": "r²SCAN+rVV10", "program": "our DFT code", "energy_above_hull_meV_per_atom": 78, "magnetic_order": "none"}, "notes_on_the_results": {"notes": ["The basins leave out 11% of the cell, where the density is under 0.001 electrons per bohr³.", "The remaining notes are on the crystal's structure and ground state.", "The crystal's relaxation began in space group C2 with 9 atoms in the primitive cell, and ended within 0.03 Å of the higher symmetry of space group P312."]}, "run_times": {"this_property": ["Our DFT code, r²SCAN+rVV10 single point with Bader charges (9 atoms, 144 k-points): 66 s on 4 vCPUs (Intel Xeon)."]}}